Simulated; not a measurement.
{"formula": "GaAlN2", "space_group": "P3m1", "property": "point defect", "of": {"defect": "Si on Al's site"}, "method": {"name": "r²SCAN supercell at one k-point, searched from several starting structures in PBEsol, corrected for its size, and set against HSE06's band edges", "program": "VASP 6.6.1, with our DFT code for the band edges and the permittivity, and pydefect 0.10.1 for the correction", "known_error": "Twenty donors' levels were 0.15 eV from measured ones on average, but the seven deeper than 0.1 eV were 0.4 off and the worst 1.4; formation energies were 0.5 eV off for Schottky and Frenkel pairs, nearly all in halides, and a like calculation of neutral oxygen vacancies was 0.8 eV off."}, "notes": ["Charges from +1 to −1 were calculated, in a supercell of 64 atoms whose images lie 9.8 Å apart. There, at one mean-value k-point, away from Γ, VASP relaxed ten defect structures with PBEsol, and then, with r²SCAN, the best at each charge that the defect held. A relaxation stops, often at its first step in the second functional, once it is predicted to gain under 4 meV more in the first or 8 meV in the second, and that gain is counted. One that runs out of steps may have up to 50 meV left. The size correction (after Kumagai and Oba) uses a static permittivity of 8.6 to 9.7 by axis.", "The remaining notes are on the crystal's structure and ground state.", "The gap in r²SCAN is typically 20 to 30% too narrow, by our tests."], "caution": "Some of these results are doubtful; see the notes after them.", "values": {"host_band_gap_eV": 4.21, "stable_charges": [1, 0], "transition_levels": [{"charges": "+1/0", "above_valence_band_eV": 4.17, "below_conduction_band_eV": 0.04, "kind": "shallow donor"}], "formation_energy_with_fermi_level_at_valence_band_top_eV": {"+1": -2.27, "0": 1.9}, "formation_energy_with_fermi_level_in_mid_gap_eV": -0.17, "growth_for_these_energies": {"favours_the_defect": "most", "chemical_potentials_from_elements_at_0_K_eV": {"Si": -1.25, "Al": -1.96}, "in_equilibrium_with": ["the phases into which the crystal would decompose, in its place", "elemental Ga", "solid GaN from the Materials Project", "solid Si₃N₄ from the Materials Project"]}}, "structure": {"cell": {"a": 3.143, "c": 5.093}, "sites": [["Ga", "1a", 0, 0, 0], ["Al", "1b", "1/3", "2/3", 0.498], ["N", "1a", 0, 0, 0.3851], ["N", "1b", "1/3", "2/3", 0.8698]], "relaxed_in": "r²SCAN", "starting_structure": "a calculated one from the Materials Project"}, "ground_state": {"method": "r²SCAN", "program": "our DFT code", "energy_above_hull_meV_per_atom": 8, "magnetic_order": "none"}, "notes_on_the_results": {"notes": ["Aligned by the mean electrostatic potential, HSE06's valence-band top lies 0.61 eV below r²SCAN's, and its conduction-band bottom 0.21 eV above r²SCAN's, whose gap is 3.39 eV with the supercell's settings. Unless it is said below, a deep level stays put while those edges move, so its depth changes by that edge's shift.", "The level (+1/0) is shallow: no deeper state of its electron was found by a search that began in PBEsol, and a hydrogen-like model with a calculated band mass of 0.25 free-electron masses binds it by roughly 0.043 eV.", "At a charge of +1, it has 4 N at 1.79 Å, where Al had 4 N at 1.90 Å.", "These energies put the crystal 8 meV per atom above its competing phases of other formulas, which is within the functional's error, so it is taken as level with them, which narrows the chemical potentials' range or fixes them.", "With the Fermi level at the valence-band top, the formation energy is 7.61 eV at a charge of −1. By these runs that charge is never stable, and in a larger cell the defect may not keep it.", "N₂ is taken as no richer than at 1000 K and 1 bar, and all else is at 0 K. With the Fermi level less than 2.27 eV above the valence-band top its energy is below zero, so it would form until it had pushed the Fermi level back.", "Only the nearest neighbours are listed, so longer bonds may be left out. HSE06 often makes so wide a gap too narrow, by a few tenths of an eV or, in the widest, by over 2 eV, so levels may lie further from one edge or both than is given, and one just inside the true gap may be missed. The edges' error also passes into the formation energies of charged states, and of those with a shallow or localised carrier."]}, "run_times": {"this_property": ["Our DFT code, r²SCAN single point (4 atoms, 243 k-points): 3 s on 4 vCPUs (AMD EPYC 9R45).", "Our DFT code, HSE06 single point (4 atoms, 144 k-points): 5 s on 16 vCPUs (AMD EPYC).", "Our DFT code, r²SCAN single point with band energies (4 atoms, 450 k-points, bands at 4 k-points): 4 s on 4 vCPUs (AMD EPYC).", "Our DFT code, r²SCAN DFPT Γ-point phonons, permittivity and Born charges with their ground state (4 atoms, 243 k-points, further k-points of its own for the field's response): 25 s on 4 vCPUs (Intel Xeon Platinum 8259CL).", "pydefect, finite-size charge corrections, 12 runs: 2 to 3 s each on 4 vCPUs, summing to 26 s.", "Its runs, timed or not, include those on the perfect crystal, and any on an element, but not those behind its hull of competing phases."]}}